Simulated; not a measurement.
{"formula": "Sc4FePt3", "space_group": "P4/mmm", "property": "magnetocrystalline anisotropy and orbital moments", "method": {"name": "r²SCAN with spin–orbit coupling, in the projected form, by second variation, summed by tetrahedra", "program": "dft", "known_error": "On 20 ferromagnetic metals in our tests, given their measured structures and orders, it had the measured easy direction for 16 and the anisotropy constant within a factor of two for 10, but another order can reverse its sign. r²SCAN has no unique form for spins that can tilt. On 60 random magnets with small cells, in the DFT code but with smearing, older PAW data and coarser k-meshes, the spin–orbit part in its multicollinear form, which we trust less, differed from the projected form's by a median of 21%, and had the other sign for 6. In the projected form, second variation came within 10% of self-consistent runs for 56 of the 58 of those that had both."}, "notes": ["With so heavy an element, second variation can be a third off a self-consistent result.", "The anisotropy is for 0 K, and includes the dipolar energy. We haven't tested the orbital moments against measurements.", "An element's sites are numbered as they come in the structure.", "The remaining notes are on the crystal's structure and ground state.", "r²SCAN puts the magnetic metals Cr, Fe and Co too low in energy beside many of their compounds, so one that has been made can seem unstable, most of all where that element is among its competing phases.", "r²SCAN can give a metal moments that are too large, or that the real one lacks, and can choose the wrong order."], "structure": {"cell": {"a": 3.292, "c": 12.83}, "sites": [["Sc", "2g", 0, 0, 0.1213], ["Sc", "2g", 0, 0, 0.3734], ["Fe", "1c", 0.5, 0.5, 0], ["Pt", "1d", 0.5, 0.5, 0.5], ["Pt", "2h", 0.5, 0.5, 0.2514]], "relaxed_in": "r²SCAN", "starting_structure": "a guess, made by putting other elements into a known structure and scaling its cell"}, "values": {"anisotropy_constant_MJ_per_m3": -1.62, "anisotropy_energy_meV_per_magnetic_atom": -1.4, "easy_plane_at_right_angles_to": "c", "direction_is_clear_of_the_k_point_error": true, "spin_magnetisation_T": 0.1, "orbital_moments_μB": {"spins along c": {"Sc1": 0.002, "Sc2": 0.001, "Fe": 0.063, "Pt1": 0.003, "Pt2": 0.004}, "spins along [110]": {"Sc1": -0.005, "Sc2": -0.004, "Fe": 0.062, "Pt1": 0.017, "Pt2": 0.018}}}, "ground_state": {"method": "r²SCAN", "program": "dft", "energy_above_hull_meV_per_atom": 78, "magnetic_order": "ferromagnetic"}, "notes_on_the_results": {"notes": ["Spin–orbit coupling is added to the collinear state by second variation. In r²SCAN the spin moments within atomic spheres are Sc1 −0.30, Fe 2.34, Pt1 0.05, Pt2 0.03 μB.", "The spins lie in the plane at right angles to c. Along c they cost 1.41 meV per magnetic atom more, so K = −1.62 MJ/m³, to within about 0.15 from the k-points and how they are summed.", "In meV per magnetic atom, the energy along [110] less that along c is made of −1.13 from spin–orbit coupling in second variation with smearing, −0.26 from removing the smearing and −0.02 from the dipolar fields between the atoms (without a sample's shape). Half the change in each element's spin–orbit energy is Sc +0.02, Fe +0.02, Pt −0.78. That splits what two elements cause together equally between them, and would add up to the first part if second order were exact. Here the shares add up to −0.74, which is far from it, so they are at best a rough guide to which element causes the anisotropy.", "Orbital moments are means over a site's atoms, projected on orthogonalised (Löwdin) atomic orbitals, in second variation, and positive where parallel to the atom's spin.", "The anisotropy field 2|K|/M would be 39.3 T, but no field, magnetic hardness or energy product is given as a value where μ₀M is under 0.2 T.", "The dipolar part is summed over the spin density of the run without spin–orbit coupling. It leaves out each atom's field on itself, taking an atom to be all the points that lie nearest to it. With touching spheres as the atoms, it would be −0.01 meV per magnetic atom, in place of −0.02.", "In its projected form, r²SCAN sees the spin density only along the direction that is being tested, so a tilt of the spins away from that direction has no exchange field.", "The finest k-mesh has 9,801 points. The directions' energies are summed on it by tetrahedra, which have no smearing but converge more slowly with the k-mesh. The density, the spin and orbital moments and the elements' shares have a Gaussian smearing of 0.1 eV. The PAW data and the cutoff, of 627 eV, are the defaults of the DFT code."]}, "run_times": {"this_property": ["r²SCAN single point (8 atoms, 363 k-points, spin-polarised): 63 s on 4 vCPUs (Intel Xeon).", "NumPy and SciPy, dipolar sum over the spin density: 7 s on 4 vCPUs (Intel Xeon).", "r²SCAN single point with force-theorem magnetic anisotropy, continued from the converged state, 2 runs (8 atoms, 363 k-points, spin-polarised): 8.1 min (2,904-point k-mesh for the non-self-consistent bands) and 17 min (9,801-point k-mesh for the non-self-consistent bands) on 4 vCPUs (Intel Xeon).", "Together these used 1.7 vCPU-hours."]}}